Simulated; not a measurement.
{"formula": "Sn3Ir2S3", "space_group": "R-3", "property": "refractive index and optical absorption", "method": {"name": "r²SCAN by independent particles, moved to HSE06's gap, without excitons, local fields, phonons or spin–orbit coupling", "program": "dft", "known_error": "In our tests on 54 crystals with direct gaps over 1.2 eV, it missed the refractive index measured below the gap by 3% on average, while Abbe numbers were about a quarter too high, and absorption near the edge was often only half the measured."}, "notes": ["If p, d or f levels of Ir form a band edge, spin–orbit coupling mixes them, which can shrink the spread between polarisations.", "The onsets share the error of HSE06's gap. In our tests on nine compounds of Pd, Pt or Ir without moments, none an oxide, fluoride or chloride, HSE06 missed the measured gap by 0.3 eV on average, either way."], "caution": "Some of these results are doubtful; see the notes after them.", "values": {"refractive_index_at_long_wavelengths": 3.46, "electronic_permittivity": 11.9, "refractive_index_at_589_nm": 4.1, "refractive_index_at_589_nm_by_polarisation": {"across c": 4.06, "along c": 4.17}, "birefringence_at_long_wavelengths": 0.018, "birefringence_at_589_nm": 0.114, "abbe_number": null, "onset_of_direct_absorption_at_1_per_μm_eV": 1.46, "onset_above_band_gap_eV": 0.15, "onset_of_direct_absorption_at_10_per_μm_eV": 2.22, "direct_absorption_at_589_nm_per_μm": 5.8, "efficiency_of_an_ideal_solar_cell_0.5_μm_thick_by_direct_absorption_percent": 28.2}, "structure": {"cell": {"a": 12.376, "c": 15.187}, "sites": [["Sn", "18f", 0.0163, 0.1768, 0.3395], ["Sn", "18f", 0.0587, 0.6008, 0.6031], ["Ir", "6c", 0, 0, 0.2416], ["Ir", "18f", 0, 0.4983, 0.2414], ["S", "18f", 0.0178, 0.1819, 0.8348], ["S", "18f", 0.0517, 0.6002, 0.1002]], "relaxed_in": "r²SCAN", "starting_structure": "a calculated one from the Alexandria database"}, "ground_state": {"method": "r²SCAN", "program": "dft", "energy_above_hull_meV_per_atom": 0, "magnetic_order": "none"}, "notes_on_the_results": {"notes": ["Every transition is moved up by 0.40 eV, which makes the least direct gap 1.36 eV, as in HSE06. The band gap in HSE06 is 1.31 eV, and without phonons nothing is absorbed between the two.", "The transition across r²SCAN's least direct gap, at Γ, is allowed: its Kane energy 2|p|²/m is 2.84 eV, as a mean over polarisations (4.3 across c and 0.00 along c). That is summed over the 2 transitions within about 0.03 eV of the lowest.", "Some polarisation reaches 1 per μm at 1.41 eV, and at 1.62 eV all of them do, a spread of 0.21 eV. By axis, it is first reached at 1.41 eV across c and 1.62 eV along c.", "Up to 8 eV, the mean ε₂, smoothed by 0.1 eV, has a peak of 16 at 3.9 eV.", "Light of 589 nm lies above the direct gap, so the index there is the real part of a complex one, which we haven't tested and which can change fast with the wavelength. The mean index rises by 0.4527 from 656 to 486 nm, for an Abbe number of 6.9, which doesn't count, since the crystal absorbs at or near those wavelengths.", "Sunlight (AM1.5G) offers 35.7 mA/cm² above the band gap of 1.31 eV, of which a film 500 nm thick on a mirror, with no reflection at its front, absorbs 30.4 by direct transitions. With only the radiative loss of a perfect absorber with that gap, a film's efficiency would be 28.2%.", "The remaining notes are on the crystal's structure and ground state.", "At its size, the gap in r²SCAN is typically 20 to 40% too narrow, by our tests, and can be under half the real one."]}, "run_times": {"this_property": ["HSE06 single point with band energies (32 atoms, 3×3×3 k-mesh, bands at 4 k-points): 52 s on 32 vCPUs (AMD EPYC).", "HSE06 single point (32 atoms, 3×3×3 k-mesh): 2.5 min on 32 vCPUs (AMD EPYC).", "r²SCAN single point with independent-particle optics (32 atoms, 54 k-points, 355 bands, k·p interpolation between the k-points): 60 s on 16 vCPUs (AMD EPYC).", "r²SCAN single point with independent-particle optics (32 atoms, 54 k-points, 1 k-point for the optics, 85 empty bands): 25 s on 16 vCPUs (AMD EPYC).", "Together these used 2.2 vCPU-hours."]}}